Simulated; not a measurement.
{"formula": "Rh2SbO6", "space_group": "P4_2/mnm", "property": "magnetic ground state among collinear orders", "method": {"name": "r²SCAN", "program": "dft", "known_error": "On oxides and halides that come out as metals without a U in our tests, it told rightly whether a magnet has a net moment or is an antiferromagnet in 25 of 44, and gave moments to 32 of 38 that have no magnetic order. Its competing phases and elements may have used any of our builds. Put on one zero, their energies agreed within 0.13 meV per atom in nine of ten, but about one magnetic run in fifty ended in another state."}, "notes": ["The moments are spins alone, and a site's is that within a sphere whose radius is about 0.4 of its atom's shortest bond.", "A label such as O1 counts that element's sites, in the structure's order.", "The values with spin–orbit coupling rest on a further run, with no atom moved and the spins started along c. All the others leave it out.", "Without a U, r²SCAN can turn an insulating oxide or halide with moments into a metal.", "r²SCAN can give a metal moments that are too large, or that the real one lacks, and can choose the wrong order."], "caution": "Some of these results are doubtful; see the notes after them.", "values": {"magnetic_order": "ferromagnetic", "kind_of_order_is_decided_in_this_method": true, "net_moment_μB_per_formula_unit": 1.0, "magnetisation_T": 0.12, "site_moments_μB": {"Rh": 0.26, "O1": 0.05, "O2": 0.06}, "spin_polarisation_at_fermi_level_percent": -70, "with_spin_orbit": {"sizes_of_spin_moments_μB": {"Rh": 0.26}, "net_spin_moment_μB_per_formula_unit": 0.98}, "without_it_on_the_same_k_points": {"sizes_of_spin_moments_μB": {"Rh": 0.26}, "net_spin_moment_μB_per_formula_unit": 1.0}, "list_of_orders": [{"order": "parallel spins", "energy_meV_per_magnetic_atom": 0}, {"order": "spins opposed in none of the Rh–Rh pairs at 3.14 Å, 1/4 at 3.58 Å and half at 4.57 Å", "energy_meV_per_magnetic_atom": 8.0}, {"order": "spins opposed in all of the Rh–Rh pairs at 4.57 Å (0.2 μB on only half of the Rh)", "energy_meV_per_magnetic_atom": 8.5}, {"order": "spins opposed in all of the Rh–Rh pairs at 3.14 Å, none at 3.58 Å and none at 4.57 Å", "energy_meV_per_magnetic_atom": 8.6}]}, "structure": {"cell": {"a": 4.571, "c": 9.368}, "sites": [["Rh", "4e", 0, 0, 0.3322], ["Sb", "2a", 0, 0, 0], ["O", "4f", 0.3071, 0.3071, 0], ["O", "8j", 0.3063, 0.3063, 0.3341]], "relaxed_in": "r²SCAN", "starting_structure": "a calculated one from the Alexandria database"}, "ground_state": {"method": "r²SCAN", "program": "dft", "energy_above_hull_meV_per_atom": 6}, "notes_on_the_results": {"notes": ["By their coarse meshes of k-points, the list's energies can be several meV off.", "The polarisation is averaged over about 0.1 eV, and is negative since it favours the minority spin.", "This is the lowest state found from 14 collinear starts. The list's distances and energies, per Rh, are from rougher runs with fewer k-points, on the structure relaxed from parallel spins. With the two compared states relaxed and with the full k-points, the best other state of short period (spins opposed in all of the pairs at 4.57 Å) lies 8.2 meV per Rh higher. An order that turns over less often, as with two layers up and two down, or unevenly, as with one spin in four, lies closer to parallel spins, at +7.8 meV per Rh with the full k-points, but isn't counted as the best other state. The list leaves out further states, from +11.9 up.", "The majority spin has a gap of 0.84 eV, with the Fermi level within 0.05 eV of its lower edge."]}}